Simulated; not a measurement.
{"formula": "Mg3TeO6", "space_group": "R3", "property": "point defect", "of": {"defect": "O vacancy", "site": ["O", "9b", 0.0451, 0.372, 0.2761]}, "method": {"name": "r²SCAN supercell at one k-point, searched from several starting structures in PBEsol, corrected for its size, and set against HSE06's band edges", "program": "VASP 6.6.1, with our DFT code for the band edges and the permittivity, and pydefect 0.10.1 for the correction", "known_error": "Seven anion vacancies' levels were 0.6 eV from measured ones on average; formation energies were 0.5 eV off for Schottky and Frenkel pairs, nearly all in halides, and a like calculation of neutral oxygen vacancies was 0.8 eV off."}, "notes": ["The remaining notes are on the crystal's structure and ground state.", "The gap in r²SCAN is typically 20 to 30% too narrow, by our tests."], "caution": "Some of these results are doubtful; see the notes after them.", "values": {"host_band_gap_eV": 5.04, "stable_charges": [2, 1, 0], "further_charges_may_be_stable": true, "transition_levels": [{"charges": "+2/+1", "above_valence_band_eV": 2.36, "below_conduction_band_eV": 2.67}, {"charges": "+1/0", "above_valence_band_eV": 2.83, "below_conduction_band_eV": 2.2}], "formation_energy_with_fermi_level_at_valence_band_top_eV": {"+2": -2.75, "+1": -0.38, "0": 2.45}, "formation_energy_with_fermi_level_in_mid_gap_eV": 2.13, "growth_for_these_energies": {"favours_the_defect": "most", "chemical_potentials_from_elements_at_0_K_eV": {"O": -1.81}, "in_equilibrium_with": ["elemental Te", "solid MgO from the Materials Project"]}, "opposite_growth": {"chemical_potentials_from_elements_at_0_K_eV": {"O": -1.1}, "in_equilibrium_with": ["O₂ gas at 1000 K and 1 bar"], "adds_to_formation_energy_eV": 0.71}, "unpaired_electrons": {"+2": 0, "+1": 1, "0": 0}, "capture_of_a_carrier": {"charge_before": 2, "captures": "electron", "zero_phonon_line_eV": 2.67, "relaxation_energy_eV": 1.65, "mean_phonon_energy_meV": 58, "huang_rhys_factor": 28.4, "classical_barrier_to_nonradiative_capture_eV": 0.16, "emission_peak_if_radiative_eV": 1.03, "emission_width_at_300_K_eV": 0.81}}, "structure": {"cell": {"a": 5.146, "c": 13.839}, "sites": [["Mg", "3a", 0, 0, 0], ["Mg", "3a", 0, 0, 0.2104], ["Mg", "3a", 0, 0, 0.4938], ["Te", "3a", 0, 0, 0.6991], ["O", "9b", 0.0352, 0.6983, 0.7698], ["O", "9b", 0.0451, 0.372, 0.2761]], "relaxed_in": "r²SCAN", "starting_structure": "a calculated one from the Open Quantum Materials Database"}, "ground_state": {"method": "r²SCAN", "program": "our DFT code", "energy_above_hull_meV_per_atom": 10, "magnetic_order": "none"}, "notes_on_the_results": {"notes": ["Charges from +2 to 0 were calculated, in a supercell of 80 atoms whose images lie 10.3 Å apart. There, at one mean-value k-point, away from Γ, VASP relaxed seven defect structures with PBEsol, and then, with r²SCAN, the best at each charge that the defect held. A relaxation stops, often at its first step in the second functional, once it is predicted to gain under 4 meV more in the first or 8 meV in the second, and that gain is counted. One that runs out of steps may have up to 50 meV left. The size correction (after Kumagai and Oba) uses a static permittivity of 8.3 to 10.4 by axis. Of two sites it is on the one that is lowest at a charge of +2, by 0.49 eV in PBEsol. Its other charges were started only there, and on another site its levels may differ.", "Aligned by the mean electrostatic potential, HSE06's valence-band top lies 0.87 eV below r²SCAN's, and its conduction-band bottom 0.28 eV above r²SCAN's, whose gap is 3.89 eV with the supercell's settings. These values leave out spin–orbit coupling, which hardly changes the ground state's gap. Unless it is said below, a deep level stays put while those edges move, so its depth changes by that edge's shift.", "At a charge of +2, its nearest Te (at first 1.95 Å away) moves about 0.2 Å outwards, and its 3 nearest Mg (at first 2.02 to 2.19 Å away) move about 0.25 Å outwards. At a charge of +1, with one unpaired electron and 90% of the atoms' spin on one Te and four O, its nearest Te (at first 1.95 Å away) moves by under 0.05 Å on average, and its 3 nearest Mg (at first 2.02 to 2.19 Å away) move about 0.2 Å outwards. At a charge of 0, its nearest Te (at first 1.95 Å away) moves about 0.15 Å inwards, and its 3 nearest Mg (at first 2.02 to 2.19 Å away) move about 0.15 Å outwards.", "At a charge of +2 the defect can capture an electron from the conduction-band bottom, which frees 2.67 eV. The atoms then move, by 2.9 amu^½ Å in mass-weighted distance, and give 1.65 eV to phonons, so the emission peaks at 1.03 eV. Of that relaxation, 0.42 eV is the correction for the cell's size, mostly for the ions' polarisation beyond it. The motion and its forces are only those within the cell. By the forces that set off that motion, the phonons' mean energy is 58 meV, and so the Huang–Rhys factor is 28. That makes the band 0.73 eV wide at half its height in the cold, and 0.81 eV at 300 K. The two states' parabolas cross 0.16 eV up, which is the classical barrier to capture without light. Any error in HSE06's gap passes into these energies. Stiff modes rule the phonons' mean energy, so the Huang–Rhys factor is a lower bound. The electron is taken from its band's edge, though by this method it first traps itself in this crystal, by 0.63 eV, which would lower the zero-phonon line by as much. In our tests in GaN, this method's emission peaks were 0.15 to 0.9 eV too low.", "No run was made at a negative charge, since the search stops where PBEsol shows no level of the defect's own for more electrons, so such a state isn't ruled out.", "O₂ is taken as no richer than at 1000 K and 1 bar, and all else is at 0 K. With the Fermi level less than 1.37 eV above the valence-band top its energy is below zero, so it would form until it had pushed the Fermi level back.", "HSE06 often makes so wide a gap too narrow, by a few tenths of an eV or, in the widest, by over 2 eV, so levels may lie further from one edge or both than is given, and one just inside the true gap may be missed. The edges' error also passes into the formation energies of charged states, and of those with a shallow or localised carrier.", "The remaining notes are on the crystal's structure and ground state.", "The crystal lies 10 meV per atom above another structure of this formula, one from the Materials Project in space group R-3."]}, "run_times": {"this_property": ["Our DFT code, r²SCAN single point (10 atoms, 98 k-points): 8 s on 4 vCPUs (Intel Xeon).", "Our DFT code, HSE06 single point with band energies (10 atoms, 4×4×4 k-mesh, bands at 2 k-points): 26 s on 16 vCPUs (Intel Xeon).", "Our DFT code, r²SCAN single point with band energies (10 atoms, 6×6×6 k-mesh, bands at 4 k-points): 10 s on 4 vCPUs (Intel Xeon).", "Our DFT code, r²SCAN DFPT Γ-point phonons, permittivity and Born charges with their ground state (10 atoms, 98 k-points, further k-points of its own for the field's response): 26 s on 16 vCPUs (Intel Xeon).", "pydefect, finite-size charge corrections, 9 runs: 2 to 3 s each on 4 vCPUs (AMD EPYC), summing to 26 s.", "Its runs, timed or not, include those on the perfect crystal, and any on an element, but not those behind its hull of competing phases."]}}